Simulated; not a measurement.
{"formula": "KInSiSe2S", "space_group": "C2/m", "property": "band gap", "method": {"name": "HSE06, without phonons or spin–orbit coupling, but for the values that name the coupling", "program": "dft", "known_error": "In our tests on 150 semiconductors to which it gave 1 to 4 eV, HSE06 missed the measured gap by 0.3 eV on average, and was up to about 1 eV too narrow in ionic ones."}, "notes": ["Coordinates of k are in the reciprocal axes of the conventional cell."], "structure": {"cell": {"a": 12.748, "b": 6.695, "c": 9.455, "beta": 123.76}, "sites": [["K", "4i", 0.2202, 0, 0.835], ["In", "4i", 0.3857, 0, 0.599], ["Si", "4i", 0.1066, 0, 0.1775], ["Se", "4i", 0.0958, 0, 0.4048], ["Se", "4i", 0.306, 0, 0.2446], ["S", "4g", 0, 0.2416, 0]], "relaxed_in": "r²SCAN+rVV10", "starting_structure": "a calculated one from the Open Quantum Materials Database"}, "values": {"band_gap_eV": 2.01, "gap_type": "indirect", "valence_top_at": "zone-boundary point k = (0.5, 0.5, 0)", "conduction_bottom_at": "zone-boundary point k = (0, 0, 0.5)", "least_direct_gap_eV": 2.2, "least_direct_gap_at": "zone-boundary point k = (0.5, 0.5, 0)", "band_gap_with_spin_orbit_eV": 2.01}, "ground_state": {"method": "r²SCAN+rVV10", "program": "dft", "energy_above_hull_meV_per_atom": 87, "band_gap_eV": 1.66, "magnetic_order": "none"}, "notes_on_the_results": {"notes": ["Spin–orbit coupling doesn't change the gap in r²SCAN on this structure, and so is taken not to change HSE06's."]}, "run_times": {"this_property": ["HSE06 single point with band energies (12 atoms, 36 k-points, bands at 4 k-points): 44 s on 16 vCPUs (Intel Xeon).", "r²SCAN single point, 2 runs (12 atoms): 11 s (36 k-points) and 26 s (120 k-points) on 4 vCPUs (Intel Xeon).", "r²SCAN single point with band energies (12 atoms, 36 k-points, bands at 77 k-points): 19 s on 16 vCPUs (Intel Xeon).", "r²SCAN single point with band energies (12 atoms, 36 k-points, bands at 23 k-points): 7 s on 4 vCPUs (AMD EPYC).", "r²SCAN+SOC single point with band energies (12 atoms, 36 k-points, with a search for the band edges over many further k-points): 14 s on 16 vCPUs (Intel Xeon).", "Together these used 23 vCPU-minutes.", "Of these, the runs added for a study of the band edges with spin–orbit coupling (methods run: r²SCAN, r²SCAN+SOC) used 12 vCPU-minutes.", "A calculation may also rest on runs that weren't added for it."]}}